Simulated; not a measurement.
{"material": "amorphous MgO on GaSb", "family": "amorphous insulators on silicon, germanium and other cubic channels", "design": {"channel": "GaSb", "host": "Mg", "guest": null, "share": 0.3, "nitrogen": 0}, "what": "one periodic stack of amorphous MgO and GaSb(001), with two interfaces", "formula": "Ga48Mg99O111Sb40", "method": "A stack is periodic, with two abrupt interfaces on GaSb(001), and has no native oxide, interlayer, hydrogen or fixed charge. Both of the channel's faces end in Ga. The insulator has just enough extra anions to take the electrons of the faces' cut bonds. The insulator was melted and quenched between the faces by the learned potential PET-MAD, with every mass set to 25 u, under restraints that keep the channel whole, its back bonds free of anions, the anions apart and the film unpolarised. Then r²SCAN relaxed it for up to about eight steps at one k-point, with the channel's inner planes held, and lined up the two sides by the potentials at their atoms. The insulator's edges are medians over 6 cells of the glass alone, which PET-MAD quenched and r²SCAN relaxed. They are from PBE0 with 1/ε∞ of exact exchange, in one snapshot of PET-MAD's zero-point and 300 K vibrations. The channel's edges are HSE06's at r²SCAN's lattice, with the valence edge raised as spin–orbit coupling raises r²SCAN's. The code is our DFT code, but for the channel's lattice and spin–orbit shift and the glass's ε∞, which are VASP's.", "check_against_measurements": {"summary": "This method failed its check, against internal photoemission from one group on 12 channels and photoemission from seven groups on silicon. Between channels, a change in the insulator's conduction edge over the channel's valence edge was 0.68 eV off (root mean square), where 0.5 was allowed and predicting no change gives 0.70. A change of insulator was 0.69 eV off for electrons, against 0.64, and 0.87 for holes, against 0.92. Without silica, both were about twice as far off as predicting no change. Against internal photoemission, the conduction edges of insulators other than silica lay 0.5 eV too low on silicon, on average, and 0.5 eV too high on germanium. Barriers for holes were 0.7 eV too high on average, and Al₂O₃'s and HfO₂'s on silicon 0.9 to 2.3 eV too high. Nine of the alloy channels weren't compared, SiGe among them. The channel's gap, which the barrier for electrons subtracts, is unchecked, as are the density, the permittivity and the bonds.", "properties": {}}, "caveats": ["The potential feels no long-range field, and it sets where the ions near the interface end up, and so the interface's dipole. Melting eight pairs again in r²SCAN moved their mean barriers by up to 0.7 eV, and the standard errors leave that out.", "A stack has a gap if r²SCAN gives it over 0.3 eV at its one k-point. The others are averaged in, and the mean is unsound if they are the majority.", "By our own rule, a cell is partly crystallised if its cations' strongest Bragg peak is over half a perfect crystal's. Glassy ones have 0.15 to 0.4 of it, and some lie between.", "The hybrid's gaps of these glasses can miss those of real films by about 2 eV either way. Silica's is 9.9 eV against a measured 8.9 (Afanas'ev and Stesmans, 2000)."], "this_stack": {"electron_barrier_ev": 1.398, "hole_barrier_ev": 3.746, "r2scan_gap_at_one_k_point_ev": 1.089}, "mean_of_all_stacks": {"electron_barrier_ev": 1.693, "hole_barrier_ev": 3.451, "percent_with_a_gap": 100.0}, "partly_crystallised": false, "strongest_bragg_peak_of_the_cations": 0.13, "mean_atom_of_the_channel_faces": {"bonds_to_insulator_anions": 2.0, "bonds_to_insulator_cations": 0.25, "bonds_along_the_face": 0.0, "share_with_under_four_bonds": 0.0}, "largest_force_left_ev_angstrom": 0.071, "quench_ps": 13.8, "structure_from_learned_potential": {"lattice_angstrom": [[12.272, 0.0, 0.0], [0.0, 12.272, 0.0], [0.0, 0.0, 34.222]], "sites_fractional": [["Ga", 0.9767, 0.9784, 0.4446], ["Ga", 0.2966, 0.3179, 0.457], ["Ga", 0.0146, 0.5384, 0.4527], ["Ga", 0.2164, 0.7252, 0.4493], ["Ga", 0.4964, 0.019, 0.4505], ["Ga", 0.709, 0.2055, 0.4502], ["Ga", 0.4948, 0.5003, 0.4406], ["Ga", 0.7896, 0.7845, 0.4583], ["Sb", 0.1281, 0.3865, 0.4092], ["Sb", 0.3662, 0.1422, 0.4078], ["Sb", 0.1242, 0.8737, 0.4035], ["Sb", 0.3612, 0.6252, 0.4006], ["Sb", 0.6314, 0.3706, 0.4044], ["Sb", 0.8634, 0.1198, 0.4026], ["Sb", 0.6235, 0.8727, 0.4112], ["Sb", 0.8732, 0.6372, 0.4064], ["Ga", 0.001, 0.2519, 0.3616], ["Ga", 0.2529, 0.0061, 0.3605], ["Ga", 0.0001, 0.7503, 0.3584], ["Ga", 0.244, 0.4964, 0.3574], ["Ga", 0.4996, 0.2498, 0.3597], ["Ga", 0.7402, 0.9921, 0.3594], ["Ga", 0.5004, 0.752, 0.361], ["Ga", 0.7531, 0.5015, 0.3601], ["Sb", 0.125, 0.125, 0.3138], ["Sb", 0.375, 0.375, 0.3138], ["Sb", 0.125, 0.625, 0.3138], ["Sb", 0.375, 0.875, 0.3138], ["Sb", 0.625, 0.125, 0.3138], ["Sb", 0.875, 0.375, 0.3138], ["Sb", 0.625, 0.625, 0.3138], ["Sb", 0.875, 0.875, 0.3138], ["Ga", 0.0, 0.0, 0.2689], ["Ga", 0.25, 0.25, 0.2689], ["Ga", 0.0, 0.5, 0.2689], ["Ga", 0.25, 0.75, 0.2689], ["Ga", 0.5, 0.0, 0.2689], ["Ga", 0.75, 0.25, 0.2689], ["Ga", 0.5, 0.5, 0.2689], ["Ga", 0.75, 0.75, 0.2689], ["Sb", 0.125, 0.375, 0.2241], ["Sb", 0.375, 0.125, 0.2241], ["Sb", 0.125, 0.875, 0.2241], ["Sb", 0.375, 0.625, 0.2241], ["Sb", 0.625, 0.375, 0.2241], ["Sb", 0.875, 0.125, 0.2241], ["Sb", 0.625, 0.875, 0.2241], ["Sb", 0.875, 0.625, 0.2241], ["Ga", 0.0, 0.25, 0.1793], ["Ga", 0.25, 0.0, 0.1793], ["Ga", 0.0, 0.75, 0.1793], ["Ga", 0.25, 0.5, 0.1793], ["Ga", 0.5, 0.25, 0.1793], ["Ga", 0.75, 0.0, 0.1793], ["Ga", 0.5, 0.75, 0.1793], ["Ga", 0.75, 0.5, 0.1793], ["Sb", 0.125, 0.125, 0.1345], ["Sb", 0.375, 0.375, 0.1345], ["Sb", 0.125, 0.625, 0.1345], ["Sb", 0.375, 0.875, 0.1345], ["Sb", 0.625, 0.125, 0.1345], ["Sb", 0.875, 0.375, 0.1345], ["Sb", 0.625, 0.625, 0.1345], ["Sb", 0.875, 0.875, 0.1345], ["Ga", 0.994, 0.0018, 0.0896], ["Ga", 0.2484, 0.2564, 0.0894], ["Ga", 0.9929, 0.5055, 0.0882], ["Ga", 0.2435, 0.7611, 0.0906], ["Ga", 0.5002, 0.9981, 0.0877], ["Ga", 0.7504, 0.2537, 0.0894], ["Ga", 0.5022, 0.4958, 0.0896], ["Ga", 0.7492, 0.7542, 0.0868], ["Sb", 0.1268, 0.3874, 0.0438], ["Sb", 0.3808, 0.1375, 0.0451], ["Sb", 0.1182, 0.8823, 0.044], ["Sb", 0.3818, 0.639, 0.0503], ["Sb", 0.6352, 0.3817, 0.0427], ["Sb", 0.8809, 0.1374, 0.0437], ["Sb", 0.626, 0.8799, 0.0371], ["Sb", 0.8742, 0.6324, 0.0398], ["Ga", 0.0256, 0.2446, 0.9977], ["Ga", 0.2189, 0.0455, 0.0062], ["Ga", 0.0266, 0.7335, 0.9947], ["Ga", 0.2326, 0.5519, 0.0068], ["Ga", 0.5298, 0.2402, 0.9985], ["Ga", 0.7342, 0.0466, 0.9976], ["Ga", 0.5228, 0.7093, 0.9967], ["Ga", 0.7332, 0.5251, 0.9925], ["O", 0.4682, 0.3259, 0.9566], ["Mg", 0.9832, 0.8494, 0.7248], ["O", 0.3486, 0.415, 0.7554], ["Mg", 0.1369, 0.3208, 0.7212], ["O", 0.7685, 0.0577, 0.6429], ["O", 0.9022, 0.0121, 0.8429], ["O", 0.4325, 0.5745, 0.8173], ["Mg", 0.7593, 0.987, 0.6947], ["O", 0.0157, 0.8472, 0.7803], ["Mg", 0.3206, 0.5511, 0.8581], ["Mg", 0.0709, 0.1151, 0.7372], ["Mg", 0.8543, 0.0732, 0.793], ["Mg", 0.3125, 0.6875, 0.9273], ["Mg", 0.4149, 0.8421, 0.6226], ["Mg", 0.4999, 0.5071, 0.9374], ["Mg", 0.2106, 0.4541, 0.7874], ["O", 0.0393, 0.066, 0.4824], ["O", 0.2821, 0.3952, 0.839], ["Mg", 0.1058, 0.7226, 0.5281], ["O", 0.2881, 0.7708, 0.4936], ["O", 0.7928, 0.7919, 0.818], ["O", 0.6008, 0.4453, 0.8948], ["Mg", 0.8779, 0.2616, 0.7415], ["Mg", 0.698, 0.324, 0.8534], ["O", 0.4501, 0.2261, 0.8723], ["O", 0.059, 0.0197, 0.9134], ["Mg", 0.2763, 0.0688, 0.6022], ["O", 0.7863, 0.2315, 0.4964], ["Mg", 0.179, 0.7717, 0.6835], ["Mg", 0.5702, 0.6078, 0.7224], ["O", 0.0555, 0.227, 0.861], ["Mg", 0.6274, 0.0304, 0.7624], ["Mg", 0.4103, 0.0741, 0.8879], ["O", 0.23, 0.3046, 0.5046], ["Mg", 0.8964, 0.3253, 0.5871], ["Mg", 0.3588, 0.1738, 0.7489], ["O", 0.847, 0.4725, 0.5737], ["O", 0.6197, 0.4548, 0.7342], ["Mg", 0.6804, 0.4598, 0.7879], ["O", 0.4465, 0.7098, 0.7396], ["O", 0.6546, 0.6646, 0.5739], ["O", 0.5704, 0.8769, 0.6126], ["Mg", 0.7236, 0.795, 0.8724], ["O", 0.4373, 0.5147, 0.6864], ["O", 0.2071, 0.6232, 0.8879], ["O", 0.9681, 0.1745, 0.7783], ["Mg", 0.1358, 0.4177, 0.6178], ["Mg", 0.6879, 0.419, 0.5801], ["O", 0.3183, 0.0155, 0.7522], ["O", 0.1973, 0.6132, 0.806], ["O", 0.4122, 0.5533, 0.5385], ["Mg", 0.6532, 0.6036, 0.513], ["O", 0.963, 0.5956, 0.8009], ["Mg", 0.2604, 0.6329, 0.6211], ["O", 0.8944, 0.0685, 0.5511], ["O", 0.0662, 0.7148, 0.7189], ["Mg", 0.5451, 0.5919, 0.8587], ["O", 0.285, 0.4814, 0.6101], ["O", 0.259, 0.118, 0.8971], ["O", 0.4193, 0.6745, 0.623], ["Mg", 0.0478, 0.0638, 0.8584], ["O", 0.5988, 0.7223, 0.68], ["O", 0.3052, 0.5096, 0.9607], ["O", 0.5667, 0.765, 0.8559], ["Mg", 0.8748, 0.0074, 0.6057], ["Mg", 0.4749, 0.3875, 0.7197], ["Mg", 0.0866, 0.3628, 0.517], ["O", 0.3477, 0.2105, 0.6053], ["O", 0.4281, 0.0017, 0.4999], ["O", 0.2071, 0.3449, 0.9151], ["Mg", 0.595, 0.8828, 0.5555], ["O", 0.1483, 0.1613, 0.9825], ["Mg", 0.4304, 0.4147, 0.8062], ["Mg", 0.4351, 0.4957, 0.629], ["Mg", 0.9397, 0.8555, 0.8296], ["O", 0.4387, 0.7682, 0.9568], ["Mg", 0.1174, 0.3754, 0.866], ["Mg", 0.4241, 0.9244, 0.9676], ["Mg", 0.1546, 0.9255, 0.7758], ["Mg", 0.7593, 0.0759, 0.861], ["Mg", 0.7411, 0.3959, 0.703], ["O", 0.5224, 0.1621, 0.7645], ["O", 0.9563, 0.4633, 0.4956], ["O", 0.418, 0.3992, 0.4708], ["O", 0.8328, 0.3876, 0.8723], ["O", 0.0342, 0.7521, 0.8602], ["O", 0.6974, 0.1215, 0.8096], ["Mg", 0.3636, 0.8787, 0.528], ["Mg", 0.3999, 0.6834, 0.6835], ["O", 0.5947, 0.9912, 0.7054], ["Mg", 0.081, 0.5747, 0.693], ["O", 0.544, 0.6088, 0.4727], ["O", 0.2768, 0.9622, 0.9683], ["O", 0.0904, 0.8237, 0.6369], ["Mg", 0.9538, 0.3654, 0.6705], ["Mg", 0.0889, 0.1903, 0.6532], ["O", 0.6806, 0.578, 0.8247], ["Mg", 0.5231, 0.117, 0.5218], ["Mg", 0.9229, 0.3197, 0.8301], ["Mg", 0.9181, 0.3951, 0.9216], ["O", 0.13, 0.6295, 0.9757], ["Mg", 0.0719, 0.5928, 0.8471], ["O", 0.6261, 0.0431, 0.5584], ["Mg", 0.3048, 0.2356, 0.549], ["O", 0.2089, 0.6876, 0.5717], ["Mg", 0.7606, 0.7139, 0.6941], ["O", 0.6996, 0.6904, 0.7477], ["Mg", 0.3264, 0.9799, 0.8079], ["Mg", 0.6309, 0.7208, 0.7995], ["O", 0.6842, 0.9476, 0.8769], ["Mg", 0.4201, 0.6746, 0.4989], ["O", 0.5786, 0.343, 0.8116], ["Mg", 0.9292, 0.1603, 0.5035], ["Mg", 0.806, 0.7169, 0.5587], ["Mg", 0.3013, 0.2656, 0.8763], ["O", 0.0163, 0.0665, 0.6237], ["Mg", 0.5539, 0.2887, 0.9086], ["O", 0.8896, 0.8891, 0.4768], ["Mg", 0.147, 0.0187, 0.518], ["O", 0.9686, 0.795, 0.9503], ["Mg", 0.8303, 0.6373, 0.8274], ["O", 0.4665, 0.2538, 0.5408], ["O", 0.0107, 0.2295, 0.7011], ["Mg", 0.3097, 0.3497, 0.9579], ["O", 0.0635, 0.3862, 0.8088], ["Mg", 0.4928, 0.6562, 0.5722], ["Mg", 0.6413, 0.0417, 0.9233], ["O", 0.6632, 0.4455, 0.523], ["O", 0.3253, 0.843, 0.6737], ["O", 0.8153, 0.6784, 0.64], ["O", 0.7954, 0.336, 0.7923], ["Mg", 0.2602, 0.5323, 0.5555], ["O", 0.4931, 0.9733, 0.9208], ["O", 0.7566, 0.7208, 0.5047], ["Mg", 0.6209, 0.0295, 0.6194], ["O", 0.1086, 0.6414, 0.4767], ["O", 0.5988, 0.5915, 0.9751], ["O", 0.0298, 0.4968, 0.894], ["Mg", 0.4624, 0.8181, 0.8983], ["Mg", 0.982, 0.47, 0.767], ["O", 0.7884, 0.0022, 0.9502], ["O", 0.1038, 0.9611, 0.715], ["Mg", 0.2823, 0.4787, 0.7026], ["O", 0.9665, 0.6846, 0.5611], ["Mg", 0.9363, 0.95, 0.9389], ["O", 0.6684, 0.189, 0.8877], ["O", 0.853, 0.8606, 0.5831], ["O", 0.9907, 0.2782, 0.948], ["O", 0.5768, 0.1742, 0.6394], ["Mg", 0.8125, 0.3877, 0.5117], ["Mg", 0.749, 0.5149, 0.8974], ["O", 0.2235, 0.0841, 0.659], ["O", 0.7494, 0.2627, 0.5842], ["Mg", 0.2136, 0.9688, 0.9168], ["O", 0.2642, 0.828, 0.8038], ["O", 0.8941, 0.4158, 0.7231], ["Mg", 0.0357, 0.1594, 0.5761], ["O", 0.6157, 0.1303, 0.9763], ["O", 0.1157, 0.4633, 0.5591], ["O", 0.1856, 0.1201, 0.5583], ["Mg", 0.5004, 0.2599, 0.5986], ["Mg", 0.4957, 0.4108, 0.5252], ["Mg", 0.5591, 0.1532, 0.6972], ["Mg", 0.7474, 0.1439, 0.5471], ["O", 0.719, 0.2369, 0.7151], ["O", 0.0238, 0.2924, 0.6182], ["O", 0.0137, 0.506, 0.6482], ["O", 0.2964, 0.8357, 0.8955], ["O", 0.4227, 0.2426, 0.7004], ["Mg", 0.201, 0.77, 0.8554], ["Mg", 0.1143, 0.2079, 0.8051], ["O", 0.8006, 0.3834, 0.6493], ["Mg", 0.9771, 0.5334, 0.549], ["Mg", 0.5472, 0.8373, 0.7241], ["O", 0.456, 0.0227, 0.8356], ["Mg", 0.6531, 0.7391, 0.626], ["O", 0.0928, 0.8828, 0.5395], ["Mg", 0.0732, 0.6937, 0.7766], ["Mg", 0.1139, 0.1863, 0.9225], ["O", 0.5411, 0.4155, 0.6002], ["O", 0.3149, 0.9195, 0.5851], ["O", 0.1273, 0.4749, 0.7353], ["O", 0.4846, 0.7821, 0.5368], ["O", 0.6039, 0.8772, 0.7795], ["Mg", 0.1756, 0.8384, 0.5867], ["O", 0.6015, 0.1182, 0.471], ["O", 0.4302, 0.6055, 0.8991], ["Mg", 0.317, 0.2346, 0.6593], ["Mg", 0.9315, 0.914, 0.5337], ["Mg", 0.8618, 0.5294, 0.6286], ["Mg", 0.9561, 0.6938, 0.9069], ["O", 0.1955, 0.2128, 0.7552], ["O", 0.2354, 0.6234, 0.6777], ["Mg", 0.5763, 0.9205, 0.8349], ["Mg", 0.2864, 0.9809, 0.7], ["O", 0.1569, 0.0443, 0.8149], ["Mg", 0.3471, 0.6896, 0.7863], ["O", 0.7891, 0.0029, 0.7507], ["Mg", 0.7314, 0.2238, 0.6411], ["O", 0.2031, 0.3413, 0.6707], ["O", 0.808, 0.4836, 0.9496], ["Mg", 0.1586, 0.5167, 0.9283], ["Mg", 0.5337, 0.1691, 0.8262], ["O", 0.8378, 0.8449, 0.7049], ["O", 0.9758, 0.2717, 0.5394], ["Mg", 0.9484, 0.7595, 0.6148], ["Mg", 0.6622, 0.2486, 0.7716], ["Mg", 0.7698, 0.8434, 0.7625], ["Mg", 0.0941, 0.973, 0.6568], ["O", 0.8109, 0.664, 0.8862]]}, "structure_after_r2scan": {"lattice_angstrom": [[12.272, 0.0, 0.0], [0.0, 12.272, 0.0], [0.0, 0.0, 34.222]], "sites_fractional": [["Ga", 0.9772, 0.9731, 0.4432], ["Ga", 0.298, 0.3085, 0.4555], ["Ga", 0.0156, 0.5311, 0.4517], ["Ga", 0.218, 0.7205, 0.4485], ["Ga", 0.4935, 0.0152, 0.4487], ["Ga", 0.7093, 0.1987, 0.4497], ["Ga", 0.4949, 0.4939, 0.4388], ["Ga", 0.7861, 0.7815, 0.4578], ["Sb", 0.1292, 0.3826, 0.4088], ["Sb", 0.3662, 0.1394, 0.4064], ["Sb", 0.125, 0.8693, 0.4029], ["Sb", 0.3611, 0.6207, 0.3999], ["Sb", 0.6339, 0.3664, 0.4042], ["Sb", 0.8632, 0.1155, 0.402], ["Sb", 0.6214, 0.8699, 0.4111], ["Sb", 0.8729, 0.6342, 0.4069], ["Ga", 0.0004, 0.2507, 0.3618], ["Ga", 0.2515, 0.0041, 0.36], ["Ga", 0.9982, 0.7475, 0.3583], ["Ga", 0.2422, 0.4941, 0.3567], ["Ga", 0.5, 0.2492, 0.3593], ["Ga", 0.7379, 0.9893, 0.359], ["Ga", 0.4992, 0.7498, 0.3609], ["Ga", 0.7534, 0.5006, 0.3601], ["Sb", 0.125, 0.125, 0.3138], ["Sb", 0.375, 0.375, 0.3138], ["Sb", 0.125, 0.625, 0.3138], ["Sb", 0.375, 0.875, 0.3138], ["Sb", 0.625, 0.125, 0.3138], ["Sb", 0.875, 0.375, 0.3138], ["Sb", 0.625, 0.625, 0.3138], ["Sb", 0.875, 0.875, 0.3138], ["Ga", 0.0, 0.0, 0.2689], ["Ga", 0.25, 0.25, 0.2689], ["Ga", 0.0, 0.5, 0.2689], ["Ga", 0.25, 0.75, 0.2689], ["Ga", 0.5, 0.0, 0.2689], ["Ga", 0.75, 0.25, 0.2689], ["Ga", 0.5, 0.5, 0.2689], ["Ga", 0.75, 0.75, 0.2689], ["Sb", 0.125, 0.375, 0.2241], ["Sb", 0.375, 0.125, 0.2241], ["Sb", 0.125, 0.875, 0.2241], ["Sb", 0.375, 0.625, 0.2241], ["Sb", 0.625, 0.375, 0.2241], ["Sb", 0.875, 0.125, 0.2241], ["Sb", 0.625, 0.875, 0.2241], ["Sb", 0.875, 0.625, 0.2241], ["Ga", 0.0, 0.25, 0.1793], ["Ga", 0.25, 0.0, 0.1793], ["Ga", 0.0, 0.75, 0.1793], ["Ga", 0.25, 0.5, 0.1793], ["Ga", 0.5, 0.25, 0.1793], ["Ga", 0.75, 0.0, 0.1793], ["Ga", 0.5, 0.75, 0.1793], ["Ga", 0.75, 0.5, 0.1793], ["Sb", 0.125, 0.125, 0.1345], ["Sb", 0.375, 0.375, 0.1345], ["Sb", 0.125, 0.625, 0.1345], ["Sb", 0.375, 0.875, 0.1345], ["Sb", 0.625, 0.125, 0.1345], ["Sb", 0.875, 0.375, 0.1345], ["Sb", 0.625, 0.625, 0.1345], ["Sb", 0.875, 0.875, 0.1345], ["Ga", 0.9965, 0.9981, 0.0889], ["Ga", 0.2501, 0.2546, 0.0901], ["Ga", 0.9917, 0.5051, 0.0886], ["Ga", 0.2468, 0.7597, 0.0894], ["Ga", 0.5046, 0.992, 0.0881], ["Ga", 0.7554, 0.25, 0.089], ["Ga", 0.504, 0.4935, 0.0893], ["Ga", 0.7511, 0.7523, 0.0863], ["Sb", 0.125, 0.3832, 0.0455], ["Sb", 0.385, 0.1333, 0.0474], ["Sb", 0.1219, 0.8812, 0.0418], ["Sb", 0.3818, 0.6318, 0.0483], ["Sb", 0.6366, 0.3752, 0.0425], ["Sb", 0.8866, 0.1339, 0.0421], ["Sb", 0.6262, 0.8732, 0.0358], ["Sb", 0.8762, 0.629, 0.039], ["Ga", 0.0391, 0.2389, 0.9966], ["Ga", 0.2316, 0.0439, 0.0052], ["Ga", 0.0329, 0.7246, 0.9938], ["Ga", 0.2324, 0.5376, 0.0063], ["Ga", 0.5311, 0.2291, 1.0], ["Ga", 0.7372, 0.0405, 0.9973], ["Ga", 0.5277, 0.6927, 0.9947], ["Ga", 0.7403, 0.5118, 0.9923], ["O", 0.4639, 0.3061, 0.9575], ["Mg", 0.9872, 0.8311, 0.7237], ["O", 0.355, 0.3978, 0.7544], ["Mg", 0.1442, 0.3008, 0.7196], ["O", 0.7724, 0.0399, 0.642], ["O", 0.9092, 0.9904, 0.8424], ["O", 0.4378, 0.5561, 0.8171], ["Mg", 0.7621, 0.9665, 0.6936], ["O", 0.0201, 0.8281, 0.7793], ["Mg", 0.3265, 0.527, 0.8578], ["Mg", 0.0784, 0.0952, 0.7349], ["Mg", 0.8619, 0.0498, 0.7917], ["Mg", 0.3235, 0.6679, 0.9255], ["Mg", 0.4181, 0.8281, 0.6219], ["Mg", 0.5034, 0.4756, 0.9386], ["Mg", 0.2157, 0.433, 0.786], ["O", 0.0423, 0.0582, 0.4811], ["O", 0.2889, 0.3738, 0.8375], ["Mg", 0.1051, 0.7085, 0.5272], ["O", 0.2926, 0.7637, 0.4921], ["O", 0.7969, 0.7701, 0.8176], ["O", 0.611, 0.414, 0.8981], ["Mg", 0.886, 0.2414, 0.7397], ["Mg", 0.6924, 0.3121, 0.8587], ["O", 0.4605, 0.2062, 0.8729], ["O", 0.066, 0.0065, 0.9149], ["Mg", 0.2794, 0.0534, 0.6003], ["O", 0.7861, 0.221, 0.4962], ["Mg", 0.1822, 0.755, 0.6827], ["Mg", 0.5726, 0.5878, 0.722], ["O", 0.0549, 0.207, 0.8597], ["Mg", 0.6332, 0.0099, 0.7618], ["Mg", 0.4165, 0.0559, 0.8875], ["O", 0.2341, 0.2933, 0.5035], ["Mg", 0.8966, 0.3082, 0.5866], ["Mg", 0.365, 0.1527, 0.7484], ["O", 0.8487, 0.4553, 0.5722], ["O", 0.6246, 0.4351, 0.7337], ["Mg", 0.6886, 0.4389, 0.7877], ["O", 0.4483, 0.6903, 0.739], ["O", 0.6556, 0.6558, 0.5724], ["O", 0.5743, 0.86, 0.6116], ["Mg", 0.7296, 0.7748, 0.8725], ["O", 0.4418, 0.497, 0.6855], ["O", 0.2155, 0.6051, 0.8868], ["O", 0.9745, 0.149, 0.7755], ["Mg", 0.1406, 0.4019, 0.6159], ["Mg", 0.6889, 0.4019, 0.5787], ["O", 0.3224, 0.9949, 0.7519], ["O", 0.2013, 0.5914, 0.8042], ["O", 0.4153, 0.5406, 0.5365], ["Mg", 0.6535, 0.5961, 0.512], ["O", 0.9673, 0.575, 0.8001], ["Mg", 0.2629, 0.6186, 0.6198], ["O", 0.8959, 0.0556, 0.5499], ["O", 0.0692, 0.6958, 0.7177], ["Mg", 0.5473, 0.577, 0.8589], ["O", 0.2888, 0.4674, 0.6085], ["O", 0.2653, 0.1005, 0.8954], ["O", 0.4224, 0.66, 0.6218], ["Mg", 0.054, 0.0437, 0.8587], ["O", 0.6015, 0.7029, 0.6797], ["O", 0.2993, 0.4805, 0.9622], ["O", 0.5712, 0.7465, 0.8564], ["Mg", 0.8797, 0.9934, 0.6046], ["Mg", 0.4796, 0.3681, 0.7185], ["Mg", 0.0891, 0.3493, 0.5152], ["O", 0.3522, 0.1938, 0.6034], ["O", 0.4234, 0.9965, 0.4976], ["O", 0.2121, 0.3249, 0.9126], ["Mg", 0.6072, 0.859, 0.5545], ["O", 0.1754, 0.1709, 0.9809], ["Mg", 0.4377, 0.3964, 0.8048], ["Mg", 0.4382, 0.4799, 0.6282], ["Mg", 0.9444, 0.8345, 0.8288], ["O", 0.4466, 0.7522, 0.9541], ["Mg", 0.1229, 0.3536, 0.8639], ["Mg", 0.4325, 0.908, 0.9686], ["Mg", 0.1599, 0.9056, 0.7761], ["Mg", 0.7672, 0.0561, 0.8605], ["Mg", 0.7484, 0.3775, 0.7028], ["O", 0.5293, 0.1421, 0.7643], ["O", 0.9585, 0.454, 0.4943], ["O", 0.4194, 0.3904, 0.4685], ["O", 0.8355, 0.372, 0.8713], ["O", 0.04, 0.7329, 0.8596], ["O", 0.7045, 0.0985, 0.8089], ["Mg", 0.37, 0.8698, 0.5267], ["Mg", 0.4041, 0.6665, 0.6825], ["O", 0.5987, 0.9714, 0.705], ["Mg", 0.0848, 0.5563, 0.6918], ["O", 0.5462, 0.6009, 0.471], ["O", 0.2875, 0.9552, 0.9683], ["O", 0.0949, 0.8068, 0.6352], ["Mg", 0.9604, 0.3475, 0.6686], ["Mg", 0.0969, 0.1756, 0.6512], ["O", 0.6838, 0.5572, 0.8252], ["Mg", 0.5258, 0.1029, 0.5206], ["Mg", 0.9241, 0.3023, 0.8295], ["Mg", 0.9248, 0.3781, 0.9203], ["O", 0.1334, 0.6189, 0.9749], ["Mg", 0.0784, 0.5741, 0.8461], ["O", 0.6292, 0.0243, 0.5562], ["Mg", 0.3093, 0.2213, 0.5472], ["O", 0.2113, 0.6732, 0.57], ["Mg", 0.7636, 0.693, 0.6934], ["O", 0.7049, 0.6684, 0.7472], ["Mg", 0.3312, 0.9606, 0.8082], ["Mg", 0.6374, 0.6996, 0.7992], ["O", 0.6916, 0.9274, 0.8769], ["Mg", 0.4213, 0.6643, 0.4974], ["O", 0.5872, 0.3233, 0.8117], ["Mg", 0.9296, 0.149, 0.5024], ["Mg", 0.8086, 0.7041, 0.558], ["Mg", 0.3123, 0.2491, 0.8762], ["O", 0.0225, 0.0508, 0.6217], ["Mg", 0.5604, 0.2571, 0.9135], ["O", 0.8889, 0.884, 0.4751], ["Mg", 0.1502, 0.0045, 0.5157], ["O", 0.9729, 0.7826, 0.9491], ["Mg", 0.8355, 0.6152, 0.8279], ["O", 0.4713, 0.2416, 0.5391], ["O", 0.0177, 0.2101, 0.6993], ["Mg", 0.2989, 0.317, 0.9606], ["O", 0.0686, 0.3633, 0.8067], ["Mg", 0.493, 0.6443, 0.5707], ["Mg", 0.6499, 0.0238, 0.9229], ["O", 0.6652, 0.4366, 0.5217], ["O", 0.329, 0.8257, 0.6728], ["O", 0.8168, 0.6603, 0.6384], ["O", 0.8066, 0.3184, 0.7881], ["Mg", 0.2636, 0.518, 0.5541], ["O", 0.5006, 0.9605, 0.9219], ["O", 0.7515, 0.7222, 0.5051], ["Mg", 0.6254, 0.012, 0.6176], ["O", 0.1105, 0.6345, 0.4748], ["O", 0.6043, 0.5746, 0.9736], ["O", 0.0376, 0.4763, 0.892], ["Mg", 0.4697, 0.8122, 0.8979], ["Mg", 0.9862, 0.4488, 0.766], ["O", 0.7935, 0.9905, 0.951], ["O", 0.1106, 0.9407, 0.713], ["Mg", 0.2871, 0.4637, 0.7022], ["O", 0.9676, 0.6689, 0.5599], ["Mg", 0.9409, 0.9377, 0.9398], ["O", 0.6761, 0.1665, 0.888], ["O", 0.8565, 0.8467, 0.5822], ["O", 0.999, 0.2623, 0.9468], ["O", 0.5789, 0.1547, 0.6384], ["Mg", 0.8159, 0.3781, 0.5112], ["Mg", 0.7535, 0.4973, 0.8991], ["O", 0.2293, 0.0662, 0.6575], ["O", 0.7493, 0.2455, 0.5838], ["Mg", 0.2208, 0.954, 0.9173], ["O", 0.2691, 0.8079, 0.8041], ["O", 0.9028, 0.3968, 0.7208], ["Mg", 0.0395, 0.1457, 0.5742], ["O", 0.6201, 0.1259, 0.975], ["O", 0.1196, 0.4487, 0.5574], ["O", 0.1894, 0.1057, 0.5562], ["Mg", 0.5052, 0.2435, 0.5974], ["Mg", 0.4981, 0.3981, 0.5222], ["Mg", 0.5644, 0.1337, 0.6967], ["Mg", 0.7485, 0.1291, 0.5462], ["O", 0.7232, 0.2176, 0.713], ["O", 0.0275, 0.2762, 0.6164], ["O", 0.0183, 0.4898, 0.6463], ["O", 0.3034, 0.8202, 0.8953], ["O", 0.4277, 0.2225, 0.6999], ["Mg", 0.2069, 0.7527, 0.8558], ["Mg", 0.1167, 0.1861, 0.8036], ["O", 0.8059, 0.3656, 0.6482], ["Mg", 0.9803, 0.5175, 0.5488], ["Mg", 0.5485, 0.8187, 0.7238], ["O", 0.463, 0.001, 0.8359], ["Mg", 0.6539, 0.7215, 0.6259], ["O", 0.0935, 0.8695, 0.5378], ["Mg", 0.0772, 0.6739, 0.7755], ["Mg", 0.1209, 0.1723, 0.9205], ["O", 0.5453, 0.3986, 0.6006], ["O", 0.3184, 0.9049, 0.5838], ["O", 0.134, 0.4553, 0.7335], ["O", 0.4879, 0.7702, 0.5351], ["O", 0.6092, 0.8557, 0.7788], ["Mg", 0.1789, 0.8242, 0.5847], ["O", 0.6006, 0.1114, 0.4692], ["O", 0.4348, 0.5717, 0.8998], ["Mg", 0.324, 0.2152, 0.6581], ["Mg", 0.932, 0.9017, 0.5323], ["Mg", 0.8652, 0.5118, 0.6276], ["Mg", 0.9624, 0.6774, 0.9069], ["O", 0.2017, 0.1926, 0.754], ["O", 0.2393, 0.6068, 0.6765], ["Mg", 0.5858, 0.9018, 0.8338], ["Mg", 0.289, 0.9626, 0.6995], ["O", 0.1628, 0.0239, 0.8151], ["Mg", 0.3502, 0.6691, 0.7858], ["O", 0.7939, 0.9806, 0.7496], ["Mg", 0.7331, 0.2059, 0.6414], ["O", 0.2074, 0.3202, 0.6683], ["O", 0.8183, 0.4683, 0.9503], ["Mg", 0.1659, 0.496, 0.9268], ["Mg", 0.5428, 0.1494, 0.8263], ["O", 0.8419, 0.8238, 0.7033], ["O", 0.9773, 0.2598, 0.538], ["Mg", 0.9511, 0.744, 0.6139], ["Mg", 0.6712, 0.2284, 0.7714], ["Mg", 0.7742, 0.8218, 0.7616], ["Mg", 0.0997, 0.9564, 0.6547], ["O", 0.817, 0.6446, 0.8865]]}, "definitions": "The barrier for holes is the channel's valence edge less the insulator's, and that for electrons is the insulator's conduction edge less the channel's. By our own rule, the glass's valence edge passes over one filled level for every 20 anions, which in oxides usually puts it 0.2 to 0.7 eV under the highest, and with nitrogen can put it further. Its conduction edge passes over up to as many empty levels that are spread over fewer than ten atoms.", "run_times": ["r²SCAN and HSE06 on the channel's crystal in our DFT code (8 atoms): 64 s on 16 vCPUs (AMD EPYC).", "melt, quench and vibrations of the glass with PET-MAD, 6 runs (132 atoms): 2,167 to 2,276 s each on 4 vCPUs (AMD EPYC).", "r²SCAN relaxation of the glass in our DFT code, 6 runs (132 atoms): 111 to 925 s each on 16 vCPUs (AMD EPYC, Intel Xeon).", "levels of the glass in our DFT code, once with HSE06 and twice with dielectric-dependent PBE0, 6 runs (132 atoms): 323 to 548 s each on 16 vCPUs (AMD EPYC).", "melt and quench of the insulator on the channel with PET-MAD, 10 runs (298 atoms): 864 to 1,946 s each on 16 vCPUs (AMD EPYC, Intel Xeon).", "r²SCAN relaxation of the stack in our DFT code, 10 runs (298 atoms): 398 to 759 s each on 16 vCPUs (AMD EPYC, Intel Xeon)."]}